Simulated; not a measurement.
{"fragment": "Ni(CH2CHCH2)2", "formula": "NiC6H10", "covered_by": "H*, 10 in the cell, or 10.7 a nm²", "face": "NiAl(110)", "about": "Part of a network of reactions for the thermal atomic layer deposition of NiAl on itself. The slab was cut from the crystal at rev-vdW-DF2's lattice (a = 2.881 Å), and is 6.2 Å thick, with its lowest 50% of atoms held and Al and Ni outermost. In rev-vdW-DF2 it had the lowest surface energy of 8 endings of 5 low-index faces that aren't polar, each in its smallest cell, at chemical potentials midway between those of the film's equilibria with its two neighbouring solids. In rev-vdW-DF2's tests of this slab with Cl, CO and an adatom, a finer k-mesh than the energies' moved an energy of adsorption by up to 0.02 eV (1.2%), a wider cell (where the site was the same) by 0.01 eV (1.1%), and more held layers by 0.04 eV (2.9%), where the percentages are of those energies' mean size.", "method": "Plane-wave PAW DFT in our DFT code. rev-vdW-DF2 made the structures and vibrations, from starts that learned potentials proposed, and r²SCAN+rVV10, optB88-vdW and RPBE are single points on those structures. optB88-vdW is close kin to rev-vdW-DF2, so their agreement shows little. RPBE has no dispersion, so it binds large fragments too weakly, to the slab and to each other. A star marks what is adsorbed. Energies are electronic, with no zero-point energy unless they say so. PET-MAD ran with D3 dispersion. The slab is Al32Ni32, with its lowest 32 atoms held, in a cell of 0.94 nm² by 25 Å, with a dipole correction. Its k-mesh is 2×2 shifted for structures and 3×3 for energies, which are extrapolated from a Gaussian smearing of 0.2 eV. Each energy had a search for lower electronic states. rev-vdW-DF2's also tested for a magnet, and the other methods have spin only where it found one. In a bond or a structure the slab's atoms are marked (s) and the layer's (l), and z is from the slab's highest atom under the layer alone. Atoms count as bonded within 1.22 times the sum of their covalent radii plus 0.1 Å, and hollows of different stacking aren't told apart. Wavenumbers are with the slab held still, so by the reduced mass the stretch of a bond to one of its atoms is too low, by up to about half where that atom is much the lighter. The layer is held still too, so the stretch of a heavy atom's bond to one of its light atoms can be several times too low. The layer's copies are spectators, and whatever the equation names is added to them. Every structure has that same count, which stay whole on the slab but are arranged anew, and its energy is taken against the layer alone, as its own search arranged it, which needn't be the lowest way. What is added can squeeze the spectators into the rest of a small cell, which can cost more than on a wide face at this coverage. Only a metal atom that is added, bare or in a complex, may bond to spectators, and not if one of its ligands is their like. Any other bond to one counts as another species, and so as another step. Whether such a layer would form, or last at a process's temperature, isn't tested here.", "the_layer_alone_in_rev-vdW-DF2": {"copies_by_their_bonds": {"H to 1 Al and 2 Ni": 6, "H to 1 Al and 1 Ni": 4}}, "known_errors": ["Against 9 binding energies of H, O and small molecules on Ru, Rh and Ir, derived from measurements, the mean absolute error was 0.33 eV (29% of the mean size) in rev-vdW-DF2, 0.49 (43%) in r²SCAN+rVV10, 0.33 (29%) in optB88-vdW and 0.29 (25%) in RPBE. In rev-vdW-DF2, all of them were too strong. RPBE's error is mostly that of NH₃ and two alkanes, which it binds too weakly or not at all. In rev-vdW-DF2, 7 differences between them of over 0.2 eV (0.61 on average) were 25% off, and 100% had the right sign. So rev-vdW-DF2 missed our pass mark (0.2 eV and 25%, with differences under 50% off and 85% right in sign). Trends between faces are barely tested. No measured case had a halogen, a precursor or a large ligand, or was on Mo or a compound.", "In all 26 whole reactions that were checked against tabulated enthalpies (of metal halides, carbonyls and RuO₄), all four methods put the way from the gaseous precursor to the film too far uphill, by a mean 1.6 to 1.9 eV a molecule (47% to 57% of the mean size). Their spread doesn't show this error, and how it's shared among the steps is unknown.", "That check is of clean faces. Among spectators only two values were checked, water's binding among O on Ru and CO's barrier to burning among O on Rh (with 0.44 of a layer, against the measured 0.5), and the mean absolute error was 0.18 eV (20% of the mean size) in rev-vdW-DF2, 0.33 (37%) in r²SCAN+rVV10, 0.18 (21%) in optB88-vdW and 0.27 (30%) in RPBE. These are too few for a pass.", "A lower arrangement may exist. A fragment that is no step's reactant has seldom had such a start.", "Of 161 random states and tops on covered faces, a search twice as long from another seed found one lower by over 0.1 eV for 29 (18%), by 1.12 eV at most, and only a higher one for 25. It found one for 1 of the 2 that had none.", "In 14 random cases with no spin in the narrower cells, VASP's r²SCAN+rVV10 gave the saddles' heights over their two ends within 0.008 eV of this program's on average (1.0% of their mean size), and 0.04 eV at worst."], "search": "The learned potential PET-MAD relaxed 56 starts, and then 64 changes to the lowest. The starts brought the free molecule down onto the layer or into a hole in it, or took its poses from the clean face, so a lower form may lie behind a barrier. Another learned potential relaxed the lowest again. DFT relaxed 6 of the proposed structures.", "reaction": "Ni(CH2CHCH2)2(g) → Ni(CH2CHCH2)2*", "its_energy_eV": {"covered": {"rev-vdW-DF2": -0.78, "r²SCAN+rVV10": -0.78, "optB88-vdW": -0.92, "RPBE": 0.79, "range": "1.71 eV, 209% of their mean size (0.14 eV without RPBE)", "signs": "differ, but only by RPBE's"}, "clean": {"rev-vdW-DF2": -0.97, "r²SCAN+rVV10": -1.1, "optB88-vdW": -0.99, "RPBE": 0.56}}, "rise_from_the_clean_face_eV": {"rev-vdW-DF2": 0.18, "r²SCAN+rVV10": 0.31, "optB88-vdW": 0.07, "RPBE": 0.23, "range": "0.24 eV, 122% of their mean size (0.24 eV without RPBE)", "signs": "agree"}, "entrance": "PET-MAD pressed the molecule through the layer onto the slab and lifted it off in several ways, and DFT relaxed only the highest point of the lowest one or two, with the height of its centre held and springs that keep its bonds from stretching far, which can raise it. A point whose layer then moved by over 0.8 Å is passed over, so the easiest way in may be lower. It lay 2.9 Å from the slab, and at -0.46 eV against the free molecule in rev-vdW-DF2. So no clear barrier over the gas was seen, but the potential may hide one further in.", "in_rev-vdW-DF2": {"bonded": "Ni to 2 Al and 2 Ni; C to 1 Al (×2)", "bonded_on_the_clean_face": "Ni to 2 Al and 2 Ni; C to 1 Al (×2)", "bonds_to_the_slab_Å": {"Ni1–Al(s)": [2.43, 2.47], "Ni1–Ni(s)": [2.57, 2.61], "C7–Al(s)": [2.07], "C10–Al(s)": [2.39]}, "own_bonds_Å": {"Ni1–C2": 2.16, "C2–C5": 1.39, "C5–C7": 1.47, "Ni1–C10": 2.19, "Ni1–C13": 2.01, "C10–C13": 1.44, "Ni1–C15": 2.22, "C13–C15": 1.4}, "bader_charge_e": -1.28, "bader_charges_e": {"Ni1": -0.16, "C2": -0.14, "C5": -0.06, "C7": -0.53, "C10": -0.37, "C13": -0.09, "C15": -0.12}, "work_function_eV": {"the_layer_alone": 4.58, "with_it": 4.19}, "to_the_nearest_spectators_Å": ["H3–H(l) 2.02", "H11–H(l) 2.24", "H16–H(l) 2.25"], "structure_Å": "Ni1 0.00 0.00 1.77; C2 1.07 -1.39 3.04; H3 1.97 -1.87 2.66; H4 1.25 -0.69 3.85; C5 -0.13 -2.09 2.96; H6 -1.00 -1.71 3.50; C7 -0.24 -3.42 2.35; H8 0.60 -4.07 2.65; H9 -1.19 -3.92 2.60; C10 -1.68 1.14 2.59; H11 -2.58 0.59 2.88; H12 -1.93 2.16 2.27; C13 -0.52 1.02 3.42; H14 -0.55 0.33 4.27; C15 0.67 1.67 3.08; H16 0.64 2.58 2.47; H17 1.58 1.51 3.65; Al(s) 1.38 -0.97 0.03; Al(s) -1.51 1.18 0.21; Ni(s) -1.11 -1.21 -0.21; Ni(s) 0.94 1.47 -0.16; Al(s) -0.14 -3.42 0.28; H(l) 2.69 -2.25 0.81; H(l) -3.85 0.42 1.05; H(l) 2.14 2.20 0.83"}, "run_times": ["a search for a fragment's layers with the learned potential PET-MAD (86 atoms): 990 s on 16 vCPUs (AMD EPYC).", "anneals by molecular dynamics, and relaxations with a learned potential, and not DFT (74 atoms): 138 s on one shared H100.", "relaxations with a learned potential, and not DFT, 2 runs (74 to 91 atoms): 1 to 2 s each on one shared H100.", "rev-vdW-DF2 relaxation of a slab in our DFT code, 11 runs (74 to 91 atoms): 25 to 293 s each on 16 vCPUs (AMD EPYC, Intel Xeon).", "rev-vdW-DF2 single point on a slab in our DFT code, with a search for lower electronic states, 7 runs (74 to 91 atoms): 16 to 463 s each on 16 vCPUs (AMD EPYC, Intel Xeon).", "a search for a fragment's poses with the learned potential PET-MAD (81 atoms): 449 s on 16 vCPUs (AMD EPYC).", "a search for a fragment's poses among spectators with the learned potential PET-MAD (91 atoms): 1,450 s on 16 vCPUs (Intel Xeon).", "r²SCAN+rVV10 single point on a slab in our DFT code, with a search for lower electronic states, 4 runs (74 to 91 atoms): 84 to 216 s each on 16 vCPUs (AMD EPYC, Intel Xeon).", "optB88-vdW single point on a slab in our DFT code, with a search for lower electronic states, 4 runs (74 to 91 atoms): 30 to 90 s each on 16 vCPUs (AMD EPYC, Intel Xeon).", "RPBE single point on a slab in our DFT code, with a search for lower electronic states, 4 runs (74 to 91 atoms): 25 to 31 s each on 16 vCPUs (AMD EPYC, Intel Xeon).", "rev-vdW-DF2 force constants of an adsorbate by finite differences in our DFT code, 3 runs (91 atoms): 361 to 502 s each on 16 vCPUs (AMD EPYC, Intel Xeon).", "rev-vdW-DF2 relaxation with a molecule's height held in our DFT code, with the learned potential PET-MAD choosing the steps, 2 runs (91 atoms): 120 to 244 s each on 16 vCPUs (AMD EPYC, Intel Xeon)."]}